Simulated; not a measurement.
{"material": "amorphous As₂₉Te₅₆Se₁₅", "family": "infrared chalcogenide glasses", "design": {"base": "Te", "second": "As", "second_percent": 29, "third": "Se", "third_percent": 15, "fourth": null, "fourth_percent": 0}, "nominal_atomic_percent": {"As": 29.0, "Se": 15.0, "Te": 56.0}, "method": "One cell of this glass, which learned potentials quenched from the melt and DFT then relaxed. One cell's values scatter about the glass's. The melts were cooled under a load, which was chosen to bring six trial glasses near their measured densities. So fast a quench leaves more disorder than a real glass has, and the composition may really crystallise or unmix. VASP then calculated the cells in r²SCAN+rVV10 at one k-point, without spin. A learned potential proposes how the ions follow a strain or a field, and directions in which it slides are pinned. That can leave one cell's modulus a fifth too high. The moduli are Voigt's averages, an upper bound. Neighbours are counted within 0.4 Å of the sum of their covalent radii but not across four-membered rings, and their means are over the atoms. The mean bond length averages each kind of bond's median. The formation energy is from the elements' crystals and molecules, with no correction. The electrons' responses are plain r²SCAN's. The spectrum is of independent electrons on a finer mesh, with the empty bands raised by HSE06's shift. Tauc's line is fitted where α is 100,000 to 400,000 per cm. The index is at 1550 nm, from that spectrum alone. The index leaves out the defects' absorption, below the Tauc gap or under 0.25 eV in r²SCAN. A nearly gapless cell's index can be a fifth from the others'.", "check_against_measurements": {"summary": "Against measurements on chalcogenide films and glasses, this method's mean error, and its root-mean-square error in a change, were: density 3% low and 4% (32 cases, and 1 with no value); Young's modulus 14% low and 20% (32 cases); index 7% high and 11% (18 cases); dielectric constant κ 4% high and 24% (8 cases, and 2 with no value); Tauc gap 22% low and 29% (27 cases). Over amorphous materials of all sorts, they were 1% high and 2% for 50 bond lengths, and 1% high and 13% for 53 coordination numbers. Between like materials the Tauc gap did no better than predicting no change. There were too few cases to judge dielectric constant κ. No formation energy or thermal conductivity was compared.", "properties": {"density": {"bar": "met", "least_change_taken_as_resolved": "10%"}, "Young's modulus": {"bar": "missed, with an error in a change of 20%, against a bar of 13% and 44% for predicting no change", "least_change_taken_as_resolved": "22%"}, "refractive index": {"bar": "missed, with an error in a change of 11%, against a bar of 3.5% and 22% for predicting no change", "least_change_taken_as_resolved": "13%"}, "mean bond length": {"bar": "missed, with an error in a change of 2.7% among films, against a bar of 2% and 22% for predicting no change", "least_change_taken_as_resolved": "4%"}, "mean coordination number": {"bar": "missed, with an error in a change of 13% (15% among films), against a bar of 10% and 69% for predicting no change", "least_change_taken_as_resolved": "17%"}}, "failed": {"Tauc gap, between like materials": "an error in a change of 29%, against a bar of 9% and 24% for predicting no change"}}, "atoms_in_the_cell": {"As": 28, "Se": 15, "Te": 55}, "density_g_per_cm3": 5.427, "youngs_modulus_gpa": 21.418, "mean_coordination": 2.388, "mean_bond_length_angstrom": 2.658, "formation_energy_ev_per_atom": 0.096, "bulk_modulus_gpa": 17.892, "shear_modulus_gpa": 8.235, "failures": [], "structure_from_the_learned_potential": {"cubic_cell_side_angstrom": 14.628, "positions_angstrom": {"As": [[10.122, 0.823, 1.977], [10.589, 2.52, 11.023], [13.632, 8.479, 10.889], [11.539, 1.234, 8.049], [5.633, 10.61, 10.775], [11.377, 7.398, 1.983], [7.518, 1.207, 8.981], [8.35, 1.86, 6.687], [8.701, 9.016, 2.047], [4.569, 6.397, 10.766], [11.427, 10.95, 7.365], [0.763, 12.637, 10.439], [1.745, 10.827, 6.536], [8.756, 12.517, 0.82], [4.774, 8.87, 5.762], [10.241, 3.304, 7.483], [9.156, 2.393, 13.08], [3.544, 8.205, 12.243], [3.577, 2.302, 0.845], [0.643, 1.269, 8.108], [6.712, 8.748, 9.472], [12.21, 3.968, 0.283], [0.253, 11.628, 1.878], [8.241, 10.375, 8.39], [13.4, 9.471, 6.86], [10.952, 1.143, 14.282], [9.391, 10.524, 10.569], [1.916, 14.585, 6.38]], "Se": [[11.758, 7.817, 12.315], [14.289, 11.506, 5.529], [6.473, 13.251, 0.073], [9.997, 9.002, 7.517], [13.464, 1.778, 6.601], [9.417, 0.43, 10.176], [0.549, 9.783, 8.415], [13.2, 5.907, 1.47], [4.815, 10.059, 7.758], [3.954, 1.235, 6.774], [5.432, 9.537, 12.907], [2.565, 12.755, 7.773], [2.34, 11.028, 11.105], [13.05, 12.977, 1.243], [9.433, 4.112, 9.626]], "Te": [[10.958, 11.89, 3.184], [2.147, 13.5, 2.047], [6.826, 10.579, 3.131], [5.604, 4.21, 4.322], [3.362, 1.629, 3.419], [10.316, 13.348, 13.522], [0.818, 6.526, 10.981], [1.013, 2.818, 4.212], [1.377, 10.924, 14.142], [2.302, 9.418, 2.959], [11.478, 2.691, 3.259], [12.895, 0.256, 11.097], [7.66, 6.145, 7.501], [12.216, 9.364, 14.303], [3.291, 4.376, 11.915], [6.733, 5.687, 12.017], [10.176, 0.001, 6.177], [0.03, 1.255, 0.354], [6.579, 13.433, 8.425], [7.602, 12.293, 11.428], [8.497, 7.671, 11.285], [3.44, 11.769, 3.85], [5.265, 4.246, 1.283], [13.181, 5.318, 5.458], [10.651, 6.465, 4.526], [3.084, 5.645, 4.378], [13.971, 0.788, 3.105], [11.708, 11.594, 9.916], [8.758, 10.169, 14.294], [12.337, 7.333, 8.92], [0.248, 8.373, 14.456], [14.09, 12.827, 12.761], [14.562, 2.361, 11.805], [2.338, 0.187, 10.694], [9.682, 4.628, 14.36], [12.583, 9.33, 3.439], [1.346, 3.682, 0.579], [6.218, 14.527, 2.285], [5.829, 0.948, 12.672], [4.865, 8.328, 1.717], [7.176, 7.753, 5.334], [2.135, 3.411, 8.11], [5.867, 4.058, 7.211], [4.017, 13.325, 12.298], [9.042, 4.311, 3.805], [7.389, 6.997, 1.099], [5.045, 2.571, 10.609], [3.355, 6.919, 6.76], [7.778, 2.153, 1.759], [12.72, 4.436, 12.305], [0.167, 7.352, 4.408], [3.399, 6.817, 14.531], [5.755, 14.203, 5.876], [14.513, 5.411, 8.486], [8.718, 11.713, 4.878]]}}, "structure_relaxed_by_dft": {"cubic_cell_side_angstrom": 14.662, "positions_angstrom": {"As": [[10.15, 0.713, 2.052], [10.587, 2.543, 11.141], [13.587, 8.491, 10.792], [11.504, 1.302, 8.18], [5.575, 10.683, 10.748], [11.505, 7.571, 1.693], [7.469, 1.138, 9.145], [8.252, 1.963, 6.876], [8.667, 8.933, 1.918], [4.618, 6.447, 10.704], [11.422, 10.938, 7.298], [0.854, 12.712, 10.489], [1.804, 10.826, 6.596], [8.644, 12.484, 0.783], [4.848, 8.801, 5.702], [10.16, 3.409, 7.654], [9.138, 2.499, 13.204], [3.537, 8.283, 12.129], [3.571, 2.208, 0.86], [0.668, 1.219, 8.19], [6.597, 8.786, 9.376], [12.259, 4.009, 0.212], [0.206, 11.711, 1.9], [8.286, 10.334, 8.434], [13.457, 9.489, 6.826], [10.901, 1.121, 14.366], [9.456, 10.529, 10.619], [1.926, 14.567, 6.445]], "Se": [[11.721, 7.932, 12.257], [14.395, 11.483, 5.516], [6.3, 13.084, 0.209], [10.032, 8.979, 7.495], [13.475, 1.71, 6.743], [9.402, 0.401, 10.276], [0.494, 9.867, 8.481], [13.277, 5.982, 1.293], [5.031, 10.203, 7.571], [3.959, 1.195, 6.867], [5.394, 9.628, 12.917], [2.56, 12.765, 7.876], [2.409, 11.061, 11.254], [13.098, 13.17, 1.217], [9.465, 4.239, 9.824]], "Te": [[10.985, 11.7, 3.082], [2.114, 13.607, 2.135], [6.868, 10.514, 3.109], [5.479, 4.019, 4.334], [3.358, 1.59, 3.536], [10.216, 13.395, 13.531], [0.883, 6.589, 10.96], [0.991, 2.815, 4.228], [1.429, 11.06, 14.189], [2.355, 9.542, 3.023], [11.52, 2.631, 3.252], [12.896, 0.221, 11.046], [7.677, 6.102, 7.488], [12.309, 9.434, 14.248], [3.222, 4.478, 11.705], [6.618, 5.848, 12.265], [10.124, 0.151, 6.296], [14.637, 1.432, 0.122], [6.673, 13.403, 8.382], [7.61, 12.327, 11.305], [8.407, 7.634, 11.276], [3.431, 11.912, 3.98], [5.231, 4.156, 1.38], [13.133, 5.314, 5.321], [10.701, 6.396, 4.428], [2.976, 5.689, 4.511], [14.012, 0.756, 2.921], [11.703, 11.622, 9.867], [8.711, 10.169, 14.226], [12.415, 7.239, 8.841], [0.337, 8.467, 14.387], [14.116, 12.886, 12.749], [14.61, 2.362, 11.699], [2.45, 0.226, 10.741], [9.74, 4.748, 14.438], [12.71, 9.329, 3.337], [1.457, 3.701, 0.596], [6.231, 14.4, 2.424], [5.906, 1.037, 12.88], [4.708, 8.302, 1.657], [7.232, 7.677, 5.268], [2.194, 3.362, 8.214], [5.855, 4.035, 7.352], [4.109, 13.502, 12.48], [9.063, 4.143, 3.948], [7.275, 6.884, 1.122], [5.357, 2.62, 10.696], [3.455, 6.949, 6.894], [7.821, 1.996, 1.916], [12.711, 4.406, 12.276], [0.287, 7.334, 4.382], [3.337, 6.838, 14.382], [5.743, 14.282, 5.837], [0.059, 5.451, 8.482], [8.798, 11.625, 4.804]]}}, "run_times": ["melt and quench on a learned NEP in LAMMPS, and an anneal on PET-MAD-S 1.6, 6 runs (98 to 102 atoms): 650 to 714 s each on 4 vCPUs (Intel Xeon).", "r²SCAN+rVV10 relaxation in VASP, 6 runs (98 to 102 atoms): 644 to 2,000 s each on 16 vCPUs (AMD EPYC, Intel Xeon).", "r²SCAN response to a field in VASP, with no result, 2 runs: 68 to 91 s each on 16 vCPUs (AMD EPYC, Intel Xeon).", "r²SCAN+rVV10 elastic constants in VASP, 6 runs (98 to 102 atoms): 696 to 1,635 s each on 16 vCPUs (AMD EPYC, Intel Xeon).", "HSE06 levels in VASP, 4 runs (98 to 102 atoms): 126 to 335 s each on 16 vCPUs (AMD EPYC, Intel Xeon).", "r²SCAN optical spectrum in VASP, 4 runs (98 to 102 atoms): 412 to 1,110 s each on 16 vCPUs (AMD EPYC, Intel Xeon).", "r²SCAN response to a field in VASP, 2 runs (98 to 102 atoms): 4,393 to 6,372 s each on 16 vCPUs (AMD EPYC).", "r²SCAN+rVV10 force constants in VASP, 2 runs (98 to 102 atoms): 726 to 927 s each on 16 vCPUs (AMD EPYC)."]}